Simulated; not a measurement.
{"formula": "Eu3Y(PO4)4", "space_group": "Cm", "property": "Bader charges", "method": {"name": "r²SCAN, with Bader's analysis of the density", "program": "our DFT code", "known_error": "In our tests on over 100 crystals, our DFT code's and VASP's mean charges of an element differed by 0.01 e in the median, and by about 0.3 e at most, in perchlorates, where our DFT code's match a calculation with all the electrons."}, "notes": ["A Bader charge is not an oxidation state: in a salt it's usually smaller, and in an alloy it also counts how the atoms share the space.", "Our own script averages the atoms' charges, and gives any maximum of the density on a bond between two like atoms of a non-metal or metalloid to those atoms.", "The remaining notes are on the crystal's structure and ground state.", "r²SCAN puts Eu's filled 4f levels too high, which narrows the gap of a compound of divalent Eu or closes it, and its volume can be 5% too small. It also binds trivalent Eu too weakly, by about 0.6 eV for each Eu atom beyond its usual error, in our test against measurement.", "Beside the open 4f shell of trivalent Ce, Eu or Yb, the gap in r²SCAN usually opens at the 4f levels, and was 4 to 8 times too narrow in our tests on five oxides.", "r²SCAN can choose the wrong magnetic order, or give one to a crystal that really has none."], "caution": "The crystal's structure or ground state is in some doubt; see the notes after the results.", "values": {"mean_charges_e": {"Eu": 2.22, "Y": 2.35, "P": 3.88, "O": -1.53}, "mean_basin_volumes_Å3": {"Eu": 14.3, "Y": 12.0, "P": 2.8, "O": 14.6}}, "structure": {"cell": {"a": 9.292, "b": 7.007, "c": 9.293, "beta": 97.88}, "sites": [["Eu", "2a", 0, 0, 0], ["Eu", "2a", 0.1246, 0, 0.6234], ["Eu", "2a", 0.5, 0, 0.498], ["Y", "2a", 0.6235, 0, 0.1226], ["P", "2a", 0.2501, 0, 0.2455], ["P", "2a", 0.3756, 0, 0.8744], ["P", "2a", 0.7476, 0, 0.7503], ["P", "2a", 0.8716, 0, 0.3709], ["O", "2a", 0.2106, 0, 0.8813], ["O", "2a", 0.2401, 0, 0.4093], ["O", "2a", 0.3822, 0, 0.7093], ["O", "2a", 0.4142, 0, 0.2353], ["O", "2a", 0.7062, 0, 0.3769], ["O", "2a", 0.7376, 0, 0.9143], ["O", "2a", 0.8781, 0, 0.2057], ["O", "2a", 0.9114, 0, 0.7405], ["O", "4b", 0.1709, 0.1734, 0.1674], ["O", "4b", 0.1692, 0.3277, 0.6709], ["O", "4b", 0.449, 0.327, 0.4485], ["O", "4b", 0.4542, 0.1718, 0.9527]], "relaxed_in": "r²SCAN", "starting_structure": "a guess, made by putting other elements into another crystal's structure, and relaxing or resizing it with learned potentials"}, "ground_state": {"method": "r²SCAN", "program": "our DFT code", "energy_above_hull_meV_per_atom": 5, "magnetic_order": "ferromagnetic", "kind_of_order_is_decided_in_this_method": false}, "notes_on_the_results": {"notes": ["The remaining notes are on the crystal's structure and ground state.", "Its Eu has a moment of about 6 μB, which marks it as trivalent, or nearly so. The real trivalent ion has no moment in its ground state, since its orbital moment, which is left out here, cancels its spin. r²SCAN also puts its one empty majority-spin 4f level at or just above the Fermi level, which closes any real gap or makes it far too narrow.", "The magnetic order is undecided, since the lowest states are too close to rank with confidence."]}, "run_times": {"this_property": ["Our DFT code, r²SCAN single point with Bader charges (24 atoms, 128 k-points, spin-polarised): 49 s on 16 vCPUs (Intel Xeon)."]}}